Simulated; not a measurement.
{"formula": "Cs2Sn(NH2)6", "space_group": "P-3", "property": "point defect", "of": {"defect": "interstitial H"}, "method": {"name": "r²SCAN+rVV10 supercell at one k-point, searched from several starting structures in PBEsol, corrected for its size, and set against HSE06's band edges", "program": "VASP 6.6.1, with our DFT code for the band edges and the permittivity, and pydefect 0.10.1 for the correction"}, "notes": ["Charges from +1 to −1 were calculated, in a supercell of 126 atoms whose images lie 11.9 Å apart. There, at one mean-value k-point, away from Γ, VASP relaxed ten defect structures with PBEsol, and then, with r²SCAN+rVV10, the best at each charge that the defect held. A relaxation stops, often at its first step in the second functional, once it is predicted to gain under 4 meV more in the first or 8 meV in the second, and that gain is counted. One that runs out of steps may have up to 50 meV left. The size correction (after Kumagai and Oba) uses a static permittivity of 5.7 to 6.5 by axis.", "Only its likeliest places were calculated, so a lower one may have been missed. Only the nearest neighbours are listed, so longer bonds may be left out.", "The remaining notes are on the crystal's structure and ground state.", "The gap in r²SCAN+rVV10 is typically 20 to 30% too narrow, by our tests."], "caution": "Some of these results are doubtful; see the notes after them.", "structure": {"cell": {"a": 6.869, "c": 5.554}, "sites": [["Cs", "2d", "1/3", "2/3", 0.2402], ["Sn", "1a", 0, 0, 0], ["N", "6g", 0.1071, 0.3028, 0.7824], ["H", "6g", 0.0682, 0.2584, 0.6064], ["H", "6g", 0.1269, 0.7226, 0.7853]], "relaxed_in": "r²SCAN+rVV10", "starting_structure": "a calculated one from the Materials Project"}, "values": {"stable_charges": null, "transition_levels": null, "formation_energy_with_fermi_level_at_valence_band_top_eV": null, "formation_energy_with_fermi_level_in_mid_gap_eV": null}, "ground_state": {"method": "r²SCAN+rVV10", "program": "our DFT code", "energy_above_hull_meV_per_atom": 0, "magnetic_order": "none"}, "notes_on_the_results": {"notes": ["The band edges are HSE06's, by our DFT code, 4.2 eV apart. Aligned by the mean electrostatic potential, HSE06's valence-band top lies 0.59 eV below r²SCAN+rVV10's, and its conduction-band bottom 0.28 eV above r²SCAN+rVV10's, whose gap is 3.38 eV with the supercell's settings. These values leave out spin–orbit coupling, which narrows the ground state's gap by 0.03 eV. Unless it is said below, a deep level stays put while those edges move, so its depth changes by that edge's shift.", "The defect's levels aren't settled, since at a charge of −1 a run didn't finish or didn't settle.", "The study goes on without counting those runs of the defect, so none of the numbers below is settled. As the Fermi level rises through the gap, the defect's charge goes from +1 to −1. (+1/−1) lies 3.50 eV above the valence-band top and 0.75 eV below the conduction-band bottom. It takes more than one electron at once (negative U), and there the charge 0 lies 0.62 eV higher by a hydrogen-like estimate. A missing state could only deepen the donor level.", "At a charge of +1, it has 1 N at 1.04 Å, and 2 H atoms have moved 0.9 to 1.0 Å away from it. At a charge of −1, it has 4 H at 1.66 to 1.92 Å.", "Formation energy, not settled: 0.23 eV with the Fermi level in mid-gap (−1.89 eV at the valence-band top and 0.86 eV at the conduction-band bottom), with a chemical potential, counted from the element at 0 K, of −0.36 eV for H, in equilibrium with solid Cs₄Sn₂₃ from the Materials Project, solid NH₃ from the Materials Project and solid Cs(NH₃)NH₂ from the Materials Project. By these energies the crystal can't form from H₂ and N₂ at 1000 K and 1 bar (−0.71 eV for H and −1.03 eV for N), so the growth that needs the least of those gases is taken, whether or not it is the best. Where the energy is below zero, the defect would form until it had moved the Fermi level. From H₂ gas at 1000 K and 1 bar, whatever else that would form, H⁺ costs −1.54 eV with the Fermi level at the valence-band top.", "At a charge of −1 at least one starting structure didn't settle, or rearranged the whole cell, and is left out."], "on_the_method": {"known_error": "This sort of defect wasn't checked systematically, but donors' levels deeper than 0.1 eV were 0.4 eV from measured ones on average, and anion vacancies' 0.6 eV; formation energies were 0.5 eV off for Schottky and Frenkel pairs, nearly all in halides, and a like calculation of neutral oxygen vacancies was 0.8 eV off."}}, "run_times": {"this_property": ["Our DFT code, r²SCAN single point (21 atoms, 4×4×4 k-mesh): 10 s on 4 vCPUs (AMD EPYC).", "Our DFT code, r²SCAN single point (21 atoms, 180 k-points): 7 s on 16 vCPUs (AMD EPYC).", "Our DFT code, r²SCAN single point with band energies (21 atoms, 4×4×4 k-mesh, bands at 62 k-points): 8 s on 16 vCPUs (AMD EPYC).", "Our DFT code, r²SCAN single point with band energies (21 atoms, 4×4×4 k-mesh, bands at 3 k-points): 8 s on 4 vCPUs (AMD EPYC).", "Our DFT code, HSE06 single point (21 atoms, 36 k-points): 24 s on 16 vCPUs (AMD EPYC).", "Our DFT code, r²SCAN single point with band energies (21 atoms, 96 k-points, bands at 4 k-points): 12 s on 4 vCPUs (Intel Xeon).", "Our DFT code, r²SCAN DFPT Γ-point phonons, permittivity and Born charges with their ground state (21 atoms, 4×4×4 k-mesh, further k-points of its own for the field's response): 22 s on 16 vCPUs (AMD EPYC).", "pydefect, finite-size charge corrections, 12 runs: 2 to 3 s each on 4 vCPUs (AMD EPYC), summing to 27 s.", "Its runs, timed or not, include those on the perfect crystal, and any on an element, but not those behind its hull of competing phases."]}}